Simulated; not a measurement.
{"material": "amorphous SiO₂/largely crystalline HfO₂ with an oxide layer of 50% B and 50% Bi", "family": "dipole layers between amorphous silica and largely crystalline hafnia", "design": {"dopant": "Bi", "codopant": "B", "share": 50}, "added_cations_1e14_per_cm2": {"B": 3.63, "Bi": 3.63}, "method": "Learned potentials made this structure. NEP89 quenched the two films, and PET-MAD relaxed them, and then, with every mass set to 25 u, melted the middle of the stack at 5000 K, held it at 3200 K for 4.5 ps, cooled it to 1400 K in 9 ps and then to 100 K, and relaxed it. r²SCAN at 500 eV (PAW, Γ point, dipole correction) then relaxed it for up to 12 steps, towards 0.12 eV/Å. Atoms tagged 0 stayed where the potentials put them, and those tagged 2 moved as one body. The undoped stacks' and crystalline oxides' values were calculated beforehand in the DFT code, with the same PAW files. A threshold shift is the vacuum step of a blank, which is the same stack with a layer of HfO₂, less this stack's.", "check_against_measurements": "This method missed its check: for six elements, differences between mean shifts were 0.32 V off, where 0.25 was allowed and predicting no change gives 0.44. That supports a large change's direction, and not its size. The other quantities are unchecked. No measured shift was compared for B. No measured shift was compared for Bi.", "limits": "There is no silicon channel, gate metal or fixed charge, and the layer was put at the interface by hand. The potentials have no explicit long-range electrostatics. PET-MAD's energies favour large dipoles more than r²SCAN's do, so it probably exaggerates differences between layers. The slab's free faces can set its gap. The melt's height is fixed by an assumed volume for each oxide, which the added thickness mostly repeats.", "note": "This is one small glass. Its step scatters from glass to glass by 0.6 to 1.2 V, depending on the layer, so only the mean of many is a prediction. A state's shares are as the DFT code divides it among the atoms, and another division would give other shares.", "zero_of_the_shifts": "The blank only adds HfO₂ to HfO₂, which should shift nothing, yet its vacuum step lies 0.26 ± 0.05 V from that of the stack with no layer, for an unknown cause. So the zero of these shifts is unsure by about that much, and those from the blank were mostly more negative than the measured ones.", "threshold_shift_of_all_cells_V": {"mean": -0.601, "standard_error": 0.066, "cells": 128, "mean_from_the_stack_with_no_layer": -0.336}, "r2SCAN": {"vacuum_step_hafnia_less_silica_eV": -0.736, "slab_gap_eV": 4.332, "highest_filled_state_shares": {"O": 0.83, "Si": 0.02, "Hf": 0.01, "Bi": 0.13, "B": 0.01}, "lowest_empty_state_shares": {"O": 0.45, "Si": 0.02, "Hf": 0.08, "Bi": 0.44, "B": 0.02}, "threshold_shift_V": -1.188, "largest_force_left_eV_per_angstrom": 0.113, "dopants": {"B": {"effective_coordination_number": 2.97, "oxygen_bond_angstrom": 1.37, "share_of_its_oxygens_on_Si": 0.45, "share_of_its_oxygens_on_Hf": 0.27}, "Bi": {"effective_coordination_number": 3.61, "oxygen_bond_angstrom": 2.185, "share_of_its_oxygens_on_Si": 0.38, "share_of_its_oxygens_on_Hf": 0.54}}, "Si_O_Si_bridges": 42, "oxygens_on_one_Si": 12, "O_O_bonds": 0}, "structure_from_the_learned_potentials": {"cell_angstrom": [10.5, 10.5, 29.0], "elements": "O O O O O Si O Si O O O O Si O Si O Si O Si O O O O Si O Si Si Si O Si O O O Si O Si Si O Si Si O O Si O O Si O Si O O O O O O O Si Si O O O O Si O O O O O O Si O O Si O O O O Hf O Hf Hf Hf Hf O O O O O O O Hf O O O O O O Hf O Hf Hf O O O O O O Hf O O O O Hf O Hf O O O Hf O Hf O O O O Hf O O O O O Hf Hf Hf O O Hf Hf O O Hf O Hf Hf Hf O Bi Bi B O O B B B O O O O O O O Bi O Bi O", "tags": "11101000101010011001111111101001000111111101001000110011101000000100001011211122222121222121112122121111212211212121222222112212221211111211211211111111111111111111", "positions_angstrom": [[3.695, 2.056, 9.918], [2.556, 7.958, 10.077], [5.215, 5.551, 11.131], [7.817, 4.798, 7.963], [9.978, 4.805, 12.751], [1.522, 1.25, 6.212], [5.402, 3.393, 7.706], [4.64, 0.647, 6.344], [6.43, 10.066, 12.79], [2.52, 8.545, 5.392], [3.52, 4.575, 9.623], [1.077, 5.396, 6.693], [4.244, 0.638, 9.361], [9.558, 6.74, 7.924], [8.636, 4.002, 6.807], [9.498, 1.137, 9.406], [2.626, 7.949, 11.728], [3.071, 0.876, 6.098], [10.462, 2.067, 8.566], [3.563, 9.127, 12.386], [9.627, 9.14, 13.867], [7.319, 6.588, 9.557], [2.127, 0.213, 14.101], [9.179, 5.77, 11.752], [1.197, 2.43, 14.446], [10.217, 8.675, 12.429], [3.547, 9.961, 13.795], [1.106, 8.886, 6.11], [7.573, 5.773, 12.021], [4.436, 5.568, 5.711], [0.708, 10.421, 5.65], [1.084, 2.901, 9.75], [4.964, 9.688, 5.71], [10.241, 6.297, 6.505], [1.336, 2.779, 5.607], [6.36, 9.634, 11.224], [3.958, 5.123, 12.12], [7.747, 10.147, 10.582], [2.657, 3.278, 10.188], [9.096, 0.497, 10.88], [3.052, 6.463, 12.176], [9.461, 5.281, 10.178], [2.011, 4.146, 6.239], [10.194, 9.885, 11.333], [1.316, 8.785, 7.736], [4.153, 4.334, 8.191], [7.505, 3.318, 15.216], [5.995, 3.208, 6.182], [0.04, 7.7, 5.727], [4.352, 5.691, 7.332], [1.258, 8.234, 12.526], [9.495, 7.359, 11.833], [7.597, 3.036, 6.076], [9.241, 5.176, 5.838], [2.91, 10.276, 9.158], [7.588, 4.35, 16.485], [6.536, 6.481, 10.989], [9.753, 3.099, 7.548], [6.133, 8.038, 11.258], [5.626, 4.54, 5.317], [3.855, 8.33, 7.631], [4.02, 8.399, 6.001], [4.667, 7.1, 5.265], [5.421, 1.825, 5.578], [1.115, 1.322, 7.757], [5.207, 10.445, 10.442], [2.792, 3.655, 7.592], [5.012, 0.698, 7.928], [2.661, 8.774, 8.654], [3.067, 4.83, 5.197], [2.852, 3.845, 11.735], [8.626, 5.834, 8.893], [2.196, 2.998, 19.882], [3.778, 7.972, 18.206], [2.21, 1.982, 23.801], [3.706, 6.724, 15.524], [5.524, 6.745, 18.096], [6.053, 5.029, 16.586], [7.46, 8.38, 23.374], [2.208, 5.793, 22.279], [0.46, 8.381, 23.377], [0.46, 3.129, 23.376], [7.46, 6.906, 21.986], [9.269, 0.305, 20.118], [0.459, 9.631, 21.792], [7.412, 0.476, 18.253], [0.46, 1.658, 21.987], [5.711, 7.234, 23.8], [0.46, 4.381, 21.794], [5.551, 1.534, 18.275], [9.208, 9.674, 23.748], [9.132, 8.191, 16.506], [2.234, 5.486, 20.195], [6.842, 1.351, 14.179], [9.209, 1.982, 23.8], [3.834, 5.462, 18.12], [3.96, 8.379, 23.378], [7.459, 1.657, 21.986], [3.959, 9.398, 19.658], [5.709, 5.793, 22.279], [7.814, 3.351, 17.806], [2.196, 0.262, 20.062], [3.862, 2.767, 18.032], [5.826, 3.028, 19.636], [2.209, 7.233, 23.803], [0.711, 8.013, 18.0], [5.709, 0.544, 22.276], [9.21, 7.232, 23.802], [9.068, 8.316, 19.402], [5.924, 8.322, 19.385], [3.958, 4.379, 21.795], [0.424, 9.304, 19.707], [7.459, 9.63, 21.791], [2.217, 6.772, 18.656], [3.958, 9.629, 21.793], [3.965, 0.25, 18.178], [2.207, 9.674, 23.751], [2.209, 0.544, 22.277], [0.46, 6.907, 21.988], [9.21, 0.545, 22.275], [5.709, 1.984, 23.801], [5.709, 4.425, 23.753], [5.652, 0.267, 20.152], [9.291, 5.506, 20.094], [7.459, 3.129, 23.377], [3.96, 1.657, 21.988], [0.423, 2.671, 18.111], [3.959, 6.906, 21.99], [7.457, 4.38, 21.794], [2.206, 4.424, 23.754], [7.492, 4.406, 19.674], [9.21, 5.794, 22.278], [7.462, 9.559, 19.716], [0.425, 0.133, 18.173], [9.115, 2.968, 19.885], [2.203, 1.56, 18.358], [3.979, 4.091, 19.654], [9.209, 4.423, 23.75], [0.577, 5.501, 18.164], [9.233, 1.573, 18.401], [5.71, 9.675, 23.75], [0.412, 4.091, 19.658], [9.372, 6.693, 17.922], [3.96, 3.129, 23.378], [5.92, 1.866, 16.304], [0.491, 9.556, 16.237], [7.982, 9.455, 15.267], [5.918, 0.597, 13.537], [5.685, 7.812, 16.327], [7.452, 6.132, 18.475], [1.81, 1.339, 14.948], [6.725, 2.196, 15.278], [4.513, 7.837, 15.616], [8.787, 5.4, 16.423], [9.272, 0.392, 16.173], [4.561, 4.694, 13.54], [4.076, 9.004, 14.991], [9.06, 1.695, 11.946], [2.016, 1.135, 16.277], [4.58, 0.735, 13.686], [4.122, 4.657, 15.609], [2.152, 8.22, 20.096], [0.328, 2.877, 12.496], [5.612, 5.517, 20.098]]}, "structure_after_r2SCAN": {"cell_angstrom": [10.5, 10.5, 29.0], "elements": "O O O O O Si O Si O O O O Si O Si O Si O Si O O O O Si O Si Si Si O Si O O O Si O Si Si O Si Si O O Si O O Si O Si O O O O O O O Si Si O O O O Si O O O O O O Si O O Si O O O O Hf O Hf Hf Hf Hf O O O O O O O Hf O O O O O O Hf O Hf Hf O O O O O O Hf O O O O Hf O Hf O O O Hf O Hf O O O O Hf O O O O O Hf Hf Hf O O Hf Hf O O Hf O Hf Hf Hf O Bi Bi B O O B B B O O O O O O O Bi O Bi O", "tags": "11101000101010011001111111101001000111111101001000110011101000000100001011211122222121222121112122121111212211212121222222112212221211111211211211111111111111111111", "positions_angstrom": [[3.675, 2.07, 9.896], [2.496, 7.924, 10.036], [5.212, 5.543, 11.034], [7.817, 4.798, 7.963], [9.919, 4.801, 12.742], [1.522, 1.25, 6.212], [5.402, 3.393, 7.706], [4.64, 0.647, 6.344], [6.318, 10.049, 12.756], [2.52, 8.545, 5.392], [3.486, 4.591, 9.604], [1.077, 5.396, 6.693], [4.233, 0.653, 9.352], [9.558, 6.74, 7.924], [8.636, 4.002, 6.807], [9.48, 1.148, 9.395], [2.575, 7.938, 11.681], [3.071, 0.876, 6.098], [10.462, 2.067, 8.566], [3.472, 9.188, 12.232], [9.509, 9.146, 13.718], [7.333, 6.615, 9.536], [1.991, 0.349, 13.819], [9.14, 5.758, 11.726], [1.01, 2.505, 14.359], [10.189, 8.653, 12.335], [3.408, 10.05, 13.62], [1.106, 8.886, 6.11], [7.538, 5.802, 12.004], [4.436, 5.568, 5.711], [0.708, 10.421, 5.65], [1.072, 2.91, 9.712], [4.964, 9.688, 5.71], [10.241, 6.297, 6.505], [1.336, 2.779, 5.607], [6.34, 9.629, 11.189], [3.961, 5.127, 12.04], [7.753, 10.103, 10.586], [2.632, 3.287, 10.165], [9.104, 0.461, 10.852], [3.072, 6.477, 12.123], [9.421, 5.222, 10.168], [2.011, 4.146, 6.239], [10.229, 9.847, 11.223], [1.316, 8.785, 7.736], [4.153, 4.334, 8.191], [7.387, 3.471, 14.919], [5.995, 3.208, 6.182], [0.04, 7.7, 5.727], [4.352, 5.691, 7.332], [1.219, 8.184, 12.523], [9.495, 7.337, 11.716], [7.597, 3.036, 6.076], [9.241, 5.176, 5.838], [2.913, 10.269, 9.167], [7.487, 4.478, 16.201], [6.519, 6.493, 10.947], [9.753, 3.099, 7.548], [6.084, 8.04, 11.206], [5.626, 4.54, 5.317], [3.855, 8.33, 7.631], [4.02, 8.399, 6.001], [4.667, 7.1, 5.265], [5.421, 1.825, 5.578], [1.115, 1.322, 7.757], [5.226, 10.487, 10.412], [2.792, 3.655, 7.592], [5.012, 0.698, 7.928], [2.661, 8.774, 8.654], [3.067, 4.83, 5.197], [2.826, 3.857, 11.706], [8.626, 5.834, 8.893], [2.08, 3.049, 19.616], [3.668, 8.023, 17.942], [2.088, 2.034, 23.514], [3.61, 6.78, 15.326], [5.413, 6.811, 17.825], [5.941, 5.124, 16.36], [7.338, 8.431, 23.087], [2.086, 5.845, 21.992], [0.338, 8.432, 23.089], [0.338, 3.181, 23.089], [7.338, 6.958, 21.699], [9.138, 0.375, 19.822], [0.337, 9.683, 21.504], [7.288, 0.53, 17.928], [0.338, 1.71, 21.699], [5.589, 7.286, 23.513], [0.338, 4.433, 21.506], [5.428, 1.59, 17.984], [9.086, 9.725, 23.46], [8.977, 8.326, 16.338], [2.12, 5.536, 19.91], [6.707, 1.499, 13.916], [9.087, 2.034, 23.513], [3.712, 5.512, 17.844], [3.838, 8.431, 23.09], [7.337, 1.708, 21.699], [3.852, 9.452, 19.38], [5.587, 5.845, 21.991], [7.755, 3.472, 17.5], [2.078, 0.31, 19.787], [3.736, 2.82, 17.76], [5.726, 3.093, 19.32], [2.087, 7.284, 23.515], [0.59, 8.072, 17.73], [5.586, 0.596, 21.988], [9.087, 7.284, 23.514], [8.952, 8.38, 19.16], [5.815, 8.398, 19.103], [3.835, 4.431, 21.508], [0.305, 9.36, 19.438], [7.337, 9.682, 21.503], [2.098, 6.829, 18.384], [3.836, 9.681, 21.506], [3.859, 0.299, 17.905], [2.085, 9.726, 23.463], [2.087, 0.596, 21.99], [0.338, 6.959, 21.7], [9.088, 0.596, 21.988], [5.587, 2.035, 23.514], [5.587, 4.477, 23.465], [5.543, 0.339, 19.863], [9.181, 5.568, 19.8], [7.337, 3.18, 23.089], [3.838, 1.709, 21.7], [0.32, 2.725, 17.834], [3.837, 6.958, 21.703], [7.335, 4.432, 21.506], [2.084, 4.476, 23.466], [7.377, 4.463, 19.385], [9.088, 5.845, 21.99], [7.35, 9.636, 19.431], [0.314, 0.188, 17.905], [8.993, 3.028, 19.589], [2.085, 1.608, 18.108], [3.862, 4.146, 19.38], [9.087, 4.474, 23.462], [0.459, 5.555, 17.894], [9.122, 1.633, 18.084], [5.588, 9.726, 23.462], [0.294, 4.139, 19.378], [9.258, 6.755, 17.687], [3.838, 3.18, 23.09], [5.793, 2.051, 16.032], [0.359, 9.596, 15.98], [7.842, 9.578, 15.099], [5.795, 0.66, 13.379], [5.579, 7.937, 16.068], [7.339, 6.216, 18.226], [1.681, 1.398, 14.749], [6.599, 2.36, 14.995], [4.374, 7.922, 15.405], [8.664, 5.553, 16.13], [9.187, 0.512, 15.923], [4.601, 4.702, 13.439], [3.849, 9.091, 14.839], [9.042, 1.616, 11.958], [1.954, 1.137, 16.046], [4.459, 0.805, 13.511], [4.0, 4.696, 15.461], [2.032, 8.27, 19.818], [0.25, 2.89, 12.416], [5.482, 5.578, 19.806]]}, "run_times": ["melt and quench of 2 cells with the learned potential PET-MAD, 64 runs (164 atoms): 2,165 to 8,249 s each on 4 vCPUs (AMD EPYC, Intel Xeon).", "r²SCAN relaxation, 128 runs (164 atoms): 113 to 926 s each on 16 vCPUs (AMD EPYC, Intel Xeon).", "HSE06 single point, 4 runs (164 atoms): 850 to 1,168 s each on 16 vCPUs (Intel Xeon)."]}